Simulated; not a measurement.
{"formula": "YZnAsO", "space_group": "P4/nmm", "property": "surface energy and band edges", "of": {"face": "(0 0 1)", "terminations": ["As, with 2 Zn at 1.60 Å beneath it as cut", "Y, with 2 O at 1.08 Å beneath it as cut"]}, "method": {"name": "r²SCAN on a slab", "program": "dft"}, "notes": ["The cut breaks 25.8 Y–As (3.29 Å) bonds per nm², for the two new faces together.", "The slab's two sides differ, so its energy and stress are their means, and any pair of numbers is in the order of the terminations.", "The slab is bare and stoichiometric. A learned potential (PET-OMat) chose its cut.", "The remaining notes are on the crystal's structure and ground state.", "The gap in r²SCAN is typically 20 to 30% too narrow, by our tests."], "caution": "Some of these results are doubtful; see the notes after them.", "values": {"mean_surface_energy_J_per_m2": null, "ionisation_energy_eV": null, "electron_affinity_eV": null}, "structure": {"origin_choice": 2, "cell": {"a": 3.938, "c": 8.88}, "sites": [["Y", "2c", 0.25, 0.25, 0.3783], ["Zn", "2a", 0.75, 0.25, 0], ["As", "2c", 0.25, 0.25, 0.8197], ["O", "2b", 0.75, 0.25, 0.5]], "relaxed_in": "r²SCAN", "starting_structure": "a calculated one from the Materials Project", "slab": {"atoms": 24, "thickness_A": 26.6, "surface_cell": {"a": 3.94, "b": 3.94, "gamma": 90.0}}}, "ground_state": {"method": "r²SCAN", "program": "dft", "energy_above_hull_meV_per_atom": 0, "magnetic_order": "none"}, "notes_on_the_results": {"notes": ["As cut, the slab has an electric field inside, from a polar cut or from charge that passes between its sides, and it wasn't relaxed. Another termination of this face needn't have one. Such a field tilts a slab's levels, and makes its energy depend on its thickness. So its figures are unreliable, and none is given as a value."], "on_the_method": {"known_error": "None applies, since it gives no value."}}, "run_times": {"this_property": ["The learned potential PET-OMat, first guess at the structure, which DFT may not use (8 atoms): 8 s on 4 vCPUs (AMD EPYC).", "The learned potential PET-OMat, screening and relaxations of candidate slabs, 3 runs (at most 128 atoms): from 30 s (1 face) to 3.7 min (12 faces) on 16 vCPUs (AMD EPYC), summing to 4.9 min.", "r²SCAN relaxation in a fixed cell, 9 runs (cell with vacuum): from 14 s (24 atoms, 10 k-points, 5 steps) to 60 s (48 atoms, 49 k-points, 4 steps) on 16 vCPUs (AMD EPYC), summing to 4.2 min.", "r²SCAN single point, 12 runs: from 7 s (8 atoms, 108 k-points) to 51 s (32 atoms, 12 k-points, cell with vacuum) on 4 vCPUs (AMD EPYC), summing to 5.8 min.", "r²SCAN single point, 7 runs: from 14 s (16 atoms, 800 k-points) to 73 s (48 atoms, 100 k-points, cell with vacuum) on 16 vCPUs (AMD EPYC), summing to 3.8 min.", "r²SCAN single point with band energies, 3 runs (bands at 21 k-points, cell with vacuum): from 32 s (40 atoms, 18 k-points) to 45 s (48 atoms, 12 k-points) on 16 vCPUs (AMD EPYC), summing to 1.9 min.", "r²SCAN single point with band energies (8 atoms, 64 k-points, bands at 1 k-point): 5 s on 4 vCPUs (AMD EPYC).", "HSE06 single point with band energies (8 atoms, 64 k-points, bands at 1 k-point): 16 s on 16 vCPUs (AMD EPYC).", "HSE06 single point, 4 runs (cell with vacuum): from 6.5 min (24 atoms, 8 k-points) to 20 min (32 atoms, 8 k-points) on 16 vCPUs (AMD EPYC), summing to 52 min.", "Together these used 18 vCPU-hours.", "These runs were for 5 cuts of its faces together."]}}